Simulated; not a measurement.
{"fragment": "chain-C6", "formula": "C6", "abbreviations": {"chain-C6": "a chain of bare carbon atoms, C6"}, "face": "TaSi₂(10-12)", "about": "Part of a survey of atoms and small clusters of C, B, Si and P, some with N or O, which a precursor or co-reactant might leave in the thermal atomic layer deposition of TaSi2 on itself. The slab was cut from the crystal at rev-vdW-DF2's lattice (a = 4.800, c = 6.586 Å), and is 7.6 Å thick, with its lowest 52% of atoms held and Si outermost. In rev-vdW-DF2 it had the lowest surface energy of 24 endings of 6 low-index faces that aren't polar, each in its smallest cell, at chemical potentials midway between those of the film's equilibria with its two neighbouring solids. In rev-vdW-DF2's tests of this slab with Cl, CO and an adatom, a finer k-mesh than the energies' moved an energy of adsorption by up to 0.009 eV (0.6%), a wider cell (where the site was the same) by 0.01 eV (0.7%), and more held layers by 0.06 eV (3.8%), where the percentages are of those energies' mean size.", "method": "Plane-wave PAW DFT. rev-vdW-DF2 made the structures and vibrations, from starts that learned potentials proposed, and r²SCAN+rVV10, optB88-vdW and RPBE are single points on those structures. optB88-vdW is close kin to rev-vdW-DF2, so their agreement shows little, and RPBE has no dispersion, so it binds large fragments too weakly. A star marks what is adsorbed. Each fragment is alone in its cell on a clean face, where a film that grows is crowded and rough. Energies are electronic, with no zero-point energy unless they say so. The slab is Ta27Si60, with its lowest 45 atoms held, in a cell of 1.53 nm² by 22.5 Å, with a dipole correction. Its k-mesh is 2×2 shifted for structures and 3×3 shifted for energies, which are extrapolated from a Gaussian smearing of 0.2 eV. Each energy had a search for lower electronic states. rev-vdW-DF2's also tested for a magnet, and the other methods have spin only where it found one. Free molecules and solids were relaxed in rev-vdW-DF2 too, in cells and meshes of their own, and each method has one cutoff for them and the slab. Atoms count as bonded within 1.22 times the sum of their covalent radii plus 0.1 Å, and hollows of different stacking aren't told apart. Wavenumbers are with the slab held still, so by the reduced mass the stretch of a bond to one of its atoms is too low, by up to about half where that atom is much the lighter.", "search": "The learned potential PET-MAD relaxed 112 starts, which were made by docking it at random sites. It then tried 96 changes to the lowest. Another learned potential relaxed 144 more starts. DFT relaxed 2 of the proposed structures.", "known_errors": ["Against 9 binding energies of H, O and small molecules on Ru, Rh and Ir, derived from measurements, the mean absolute error was 0.33 eV (29% of the mean size) in rev-vdW-DF2, 0.49 (43%) in r²SCAN+rVV10, 0.33 (29%) in optB88-vdW and 0.29 (25%) in RPBE. In rev-vdW-DF2, all of them were too strong. RPBE's error is mostly that of NH₃ and two alkanes, which it binds too weakly or not at all. In rev-vdW-DF2, 7 differences between them of over 0.2 eV (0.61 on average) were 25% off, and 100% had the right sign. So rev-vdW-DF2 missed our pass mark (0.2 eV and 25%, with differences under 50% off and 85% right in sign). Trends between faces are barely tested. No measured case had a halogen, a precursor or a large ligand, or was on Mo or a compound.", "No measured case had B, Si, P, a bare cluster or a C–C scission, and the error in an energy of formation grows with each atom.", "A random 75 early fragments were searched again, about three times as hard and from another seed. In rev-vdW-DF2 that found a state over 0.1 eV lower (3% of a mean formation energy) in 6 of them, by at most 0.8 eV. The larger ones among them had had about 50 to 65 starts on PET-MAD, where later ones have 112."], "first_starts_that_became_something_else_on_PET-MAD": {"cyclo[C(C)CCCC]*": 2, "CCCCC* + C*": 1}, "formation_energy_eV": {"reaction": "6 CH4(g) → chain-C6* + 12 H2(g)", "rev-vdW-DF2": 8.78, "r²SCAN+rVV10": 10.03, "optB88-vdW": 8.77, "RPBE": 10.81, "range": "2.04 eV, 21% of their mean size (1.26 eV without RPBE)", "signs": "agree"}, "formation_energy_per_atom_eV": {"rev-vdW-DF2": 1.46, "r²SCAN+rVV10": 1.67, "optB88-vdW": 1.46, "RPBE": 1.8}, "in_rev-vdW-DF2": {"bonded": "C to 1 Si and 2 Ta; C to 1 Si and 1 Ta (×4); C to 2 Si and 1 Ta", "bonds_to_the_slab_Å": {"C1–Si(s)": [1.84], "C1–Ta(s)": [2.2, 2.3], "C2–Si(s)": [1.98], "C2–Ta(s)": [2.22], "C3–Si(s)": [1.98], "C3–Ta(s)": [2.32], "C4–Si(s)": [1.94], "C4–Ta(s)": [2.48], "C5–Si(s)": [1.91], "C5–Ta(s)": [2.29], "C6–Si(s)": [1.87, 1.88], "C6–Ta(s)": [2.33]}, "own_bonds_Å": {"C1–C2": 1.44, "C2–C3": 1.47, "C3–C4": 1.47, "C4–C5": 1.47, "C5–C6": 1.44}, "bader_charge_e": -5.84, "bader_charges_e": {"C1": -1.31, "C2": -0.7, "C3": -0.76, "C4": -0.74, "C5": -0.77, "C6": -1.56}, "work_function_eV": {"clean": 4.94, "with_it": 4.96}, "d_band_centre_of_the_bonded_atoms_when_clean_eV": 0.6, "largest_move_of_a_slab_atom_Å": 0.64, "wavenumbers_cm-1": "358 368 400 437 459 529 542 581 585 617 633 714 778 940 1038 1127 1206 1232", "poses_and_their_eV_above_it_on_the_structures_mesh": [["C to 1 Si and 2 Ta; C to 1 Si and 1 Ta (×4); C to 2 Si and 1 Ta", 0.0], ["C to 1 Si and 2 Ta; C to 1 Si and 1 Ta (×3); C to 2 Ta; C to 2 Si and 1 Ta", 0.23]], "structure_Å": "C1 0.00 0.00 0.50; C2 -1.19 0.75 0.78; C3 -1.28 2.21 0.59; C4 -2.66 2.72 0.47; C5 -3.72 1.70 0.54; C6 -5.08 2.06 0.29; Ta(s) -0.79 1.08 -1.37; Ta(s) 0.49 -1.75 -0.73; Si(s) 1.65 0.72 0.13; Si(s) -2.92 0.00 0.19; Si(s) -0.05 3.50 -0.26; Ta(s) -3.84 2.31 -1.67; Si(s) -3.08 4.47 -0.25; Si(s) -6.41 1.10 -0.61; Si(s) -5.44 3.90 0.09"}, "run_times": ["a search for a fragment's poses with the learned potential PET-MAD (93 atoms): 568 s on 16 vCPUs (AMD EPYC).", "relaxations with a learned potential, and not DFT (93 atoms): 23 s on one shared H100.", "rev-vdW-DF2 relaxation of a slab, 3 runs (87 to 93 atoms): 36 to 179 s each on 16 vCPUs (AMD EPYC).", "rev-vdW-DF2 single point on a slab, with a search for lower electronic states, 3 runs (87 to 93 atoms): 24 to 472 s each on 16 vCPUs (AMD EPYC, Intel Xeon).", "r²SCAN+rVV10 single point on a slab, with a search for lower electronic states, 2 runs (87 to 93 atoms): 109 to 379 s each on 16 vCPUs (AMD EPYC, Intel Xeon).", "optB88-vdW single point on a slab, with a search for lower electronic states, 2 runs (87 to 93 atoms): 45 to 198 s each on 16 vCPUs (AMD EPYC, Intel Xeon).", "RPBE single point on a slab, with a search for lower electronic states, 2 runs (87 to 93 atoms): 39 to 60 s each on 16 vCPUs (AMD EPYC).", "rev-vdW-DF2 force constants of an adsorbate by finite differences in the DFT code (93 atoms): 819 s on 16 vCPUs (AMD EPYC)."]}